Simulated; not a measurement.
{"formula": "Rh2Ga9", "space_group": "Pc", "property": "relaxed structure and formation energy", "method": {"name": "r²SCAN", "program": "dft", "known_error": "On alloys and other crystals with few anions or none in our tests, it missed measured formation enthalpies by 0.05 eV per atom and volumes by 1.5% on average. Its competing phases and elements may have used one too. Put on one zero, their energies agreed within 0.13 meV per atom in nine of ten, but about one magnetic run in fifty ended in another state."}, "notes": ["The hull is built from a list of measured and predicted phases of these elements, in the same method. Most of those were relaxed by a learned potential and then loosely by DFT, which in a few left the potential's cell as it was.", "In our tests the cohesive energies of 22 transition metals missed by 0.4 eV per atom on average, and a compound carries its elements' errors in proportion.", "The states at the Fermi level are averaged over about 0.1 eV.", "A label such as Rh1 counts that element's sites, in the structure's order.", "The formation energy is relative to fcc Rh and α-Ga."], "caution": "Some of these results are doubtful; see the notes after them.", "structure": {"cell": {"a": 6.428, "b": 6.39, "c": 8.739, "beta": 93.5}, "sites": [["Rh", "2a", 0, 0.114, 0], ["Rh", "2a", 0.4837, 0.3795, 0.3381], ["Ga", "2a", 0.1477, 0.4384, 0.1545], ["Ga", "2a", 0.1454, 0.2499, 0.4391], ["Ga", "2a", 0.3431, 0.2515, 0.8887], ["Ga", "2a", 0.3626, 0.0611, 0.1712], ["Ga", "2a", 0.5502, 0.3772, 0.6236], ["Ga", "2a", 0.6323, 0.03, 0.4658], ["Ga", "2a", 0.8046, 0.2221, 0.2296], ["Ga", "2a", 0.8216, 0.4321, 0.8977], ["Ga", "2a", 0.9774, 0.1664, 0.7049]], "relaxed_in": "r²SCAN", "before_relaxation": {"source": "a measured one from the Crystallography Open Database", "space_group": "Pc", "cell": {"a": 6.416, "b": 6.412, "c": 8.785, "beta": 93.39}, "sites": [["Rh", "2a", 0, 0.1217, 0], ["Rh", "2a", 0.4799, 0.3761, 0.3375], ["Ga", "2a", 0.1404, 0.4453, 0.1601], ["Ga", "2a", 0.1415, 0.2369, 0.4378], ["Ga", "2a", 0.3394, 0.2623, 0.8945], ["Ga", "2a", 0.3542, 0.0557, 0.1708], ["Ga", "2a", 0.5399, 0.3657, 0.6255], ["Ga", "2a", 0.6359, 0.0309, 0.4513], ["Ga", "2a", 0.7721, 0.2389, 0.1987], ["Ga", "2a", 0.8292, 0.4509, 0.9007], ["Ga", "2a", 0.9585, 0.1539, 0.7071]]}}, "values": {"formation_energy_eV_per_atom": -0.337, "energy_above_hull_meV_per_atom": 5, "cohesive_energy_eV_per_atom": 3.65, "band_gap_eV": 0.0, "states_at_fermi_level_per_eV_per_atom": 0.22, "unenhanced_sommerfeld_coefficient_mJ_per_K2_per_mol_of_atoms": 0.51, "density_g_per_cm3": 7.72, "volume_Å3_per_atom": 16.28, "magnetic_order": "none", "dimensions_of_bonding": 3, "is_polar": true, "nearest_neighbours_Å": {"Rh–Ga": 2.47}, "neighbours": {"Rh1 and Rh2": "9 Ga at 2.47 to 2.71 Å", "Ga1 and Ga4": "2 Rh at 2.60 to 2.71 Å and 10 Ga at 2.64 to 3.18 Å", "Ga2, Ga6 and Ga9": "2 Rh at 2.54 to 2.65 Å and 8 Ga at 2.63 to 3.26 Å", "Ga3, Ga5 and Ga7": "2 Rh at 2.49 to 2.62 Å and 9 Ga at 2.64 to 3.36 Å", "Ga8": "2 Rh at 2.47 and 2.51 Å and 10 Ga at 2.63 to 3.28 Å"}, "lowest_mixture_of_other_formulas": [{"formula": "Rh4Ga21", "space_group": "Cmce", "share_of_atoms": 0.758, "formation_energy_eV_per_atom": -0.308, "structure_is_from": "the Materials Project"}, {"formula": "RhGa3", "space_group": "Cmcm", "share_of_atoms": 0.242, "formation_energy_eV_per_atom": -0.449}], "energy_above_that_mixture_meV_per_atom": 5}, "measured": ["Measured at an unlisted temperature: a = 6.416 Å, b = 6.412 Å, c = 8.785 Å and β = 93.39° (Boström et al., Zeitschrift für anorganische und allgemeine Chemie 631, 534, 2005; COD 1535448). The relaxed volume is 0.7% smaller. In the measured cell, the relaxed fractional coordinates put the farthest atom 0.31 Å from its measured place. One Ga atom's 2 nearest Rh in the measured crystal lie at a mean of 2.46 Å, and in the relaxed one the same atoms lie at a mean of 2.53 Å. Either the calculation or the measurement may be at fault, since published coordinates are often much less sure than the cell.", "The measured superconducting critical temperature is 1.9 K (quoted by Verchenko et al., arXiv:2004.05425, 2020).", "Measured: Sommerfeld coefficient 0.691 mJ/(K²·mol of atoms) (Rh2Ga9 type).", "Measured: band gap 0 eV (Rh2Ga9 type, a metal, no gap).", "Measured: volume 16.40 Å³/atom (diffraction)."], "notes_on_the_results": {"notes": ["DFT reaches this structure both by itself and after a learned potential has taken the relaxation's first steps. No distortion of lower symmetry was looked for, except any that an order of spins or orbitals brings, so the crystal may be unstable against one.", "Another structure of this formula, one from the Materials Project in space group P2_1/c, lies 4 meV per atom above the crystal, which counts as a tie, and has nearly the same volume.", "The relaxed crystal is itself among the listed phases, one from the Materials Project, and the Materials Project or the COD lists a sample in its space group.", "No moments survive from a start with parallel spins."]}, "run_times": {"relaxation_and_ground_state": ["The learned potential PET-MAD, first guess at the structure, which DFT may not use (22 atoms): 12 s on 4 vCPUs (AMD EPYC).", "r²SCAN single point, 2 runs (22 atoms, 30 k-points, spin-polarised): 61 to 62 s each on 4 vCPUs (AMD EPYC).", "r²SCAN single point, 3 runs (22 atoms): from 14 s (96 k-points, light settings) to 47 s (280 k-points) on 16 vCPUs (AMD EPYC), summing to 90 s.", "r²SCAN relaxation, 3 runs (22 atoms): from 24 s (48 k-points, 6 steps) to 82 s (280 k-points, 4 steps) on 16 vCPUs (AMD EPYC), summing to 2.9 min.", "r²SCAN single point with band energies (22 atoms, 120 k-points, bands at 192 k-points): 73 s on 16 vCPUs (AMD EPYC).", "Together these used 98 vCPU-minutes."]}}